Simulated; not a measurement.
{"formula": "KGaAsH", "space_group": "P3m1", "property": "refractive index and optical absorption", "method": {"name": "r²SCAN by independent particles, moved to HSE06's gap, without excitons, local fields, phonons or spin–orbit coupling", "program": "dft", "known_error": "In our tests on 54 crystals with direct gaps over 1.2 eV, it missed the refractive index measured below the gap by 3% on average, while Abbe numbers were about a quarter too high, and absorption near the edge was often only half the measured."}, "notes": ["The onsets share the error of HSE06's gap. In our tests on 150 semiconductors to which it gave 1 to 4 eV, HSE06 missed the measured gap by 0.3 eV on average, and was up to about 1 eV too narrow in ionic ones.", "The remaining notes are on the crystal's structure and ground state.", "The gap in r²SCAN is typically 20 to 30% too narrow, by our tests."], "caution": "Some of these results are doubtful; see the notes after them.", "structure": {"cell": {"a": 4.059, "c": 5.942}, "sites": [["K", "1a", 0, 0, 0], ["Ga", "1b", "1/3", "2/3", 0.4533], ["As", "1c", "2/3", "1/3", 0.5915], ["H", "1b", "1/3", "2/3", 0.1791]], "relaxed_in": "r²SCAN", "starting_structure": "a calculated one from the Alexandria database"}, "values": {"refractive_index_at_long_wavelengths": 2.58, "electronic_permittivity": 6.63, "refractive_index_at_589_nm": 3.02, "refractive_index_at_589_nm_by_polarisation": {"across c": 3.29, "along c": 2.4}, "birefringence_at_long_wavelengths": 0.506, "birefringence_at_589_nm": 0.888, "abbe_number": null, "onset_of_direct_absorption_at_1_per_μm_eV": 1.91, "onset_above_band_gap_eV": 0.02, "onset_of_direct_absorption_at_10_per_μm_eV": 2.39, "direct_absorption_at_589_nm_per_μm": 4.4, "efficiency_of_an_ideal_solar_cell_0.5_μm_thick_by_direct_absorption_percent": 24.3}, "ground_state": {"method": "r²SCAN", "program": "dft", "energy_above_hull_meV_per_atom": 0, "magnetic_order": "none"}, "notes_on_the_results": {"notes": ["Every transition is moved up by 0.38 eV, which makes the least direct gap 1.89 eV, as in HSE06. That is also its band gap.", "The transition across r²SCAN's least direct gap, at A, is allowed: its Kane energy 2|p|²/m is 12.52 eV, as a mean over polarisations (19 across c and 0.00 along c). That is summed over the 2 transitions within about 0.03 eV of the lowest.", "Some polarisation reaches 1 per μm at 1.90 eV, and at 2.29 eV all of them do, a spread of 0.39 eV. By axis, it is first reached at 1.90 eV across c and 2.29 eV along c.", "Up to 9 eV, the mean ε₂, smoothed by 0.1 eV, has peaks of 14 at 4.4 eV, 12 at 5.3 eV and 6.1 at 6.9 eV.", "Light of 589 nm lies above the direct gap, so the index there is the real part of a complex one, which we haven't tested and which can change fast with the wavelength. The mean index doesn't rise from 656 nm to 486, where it is 2.98 and 2.92, so it has no Abbe number.", "Sunlight (AM1.5G) offers 17.3 mA/cm² above the band gap of 1.89 eV, of which a film 500 nm thick on a mirror, with no reflection at its front, absorbs 16.7. With only the radiative loss of a perfect absorber with that gap, a film's efficiency would be 24.3%.", "Spin–orbit coupling, which is left out, narrows the band gap by 0.10 eV, and may move the onsets by as much."]}, "run_times": {"this_property": ["HSE06 single point (4 atoms, 144 k-points): 12 s on 16 vCPUs (Intel Xeon).", "r²SCAN single point with independent-particle optics (4 atoms, 240 k-points, 36 bands, k·p interpolation between the k-points): 22 s on 4 vCPUs (Intel Xeon).", "r²SCAN single point with independent-particle optics (4 atoms, 240 k-points, 1 k-point for the optics, 8 empty bands): 9 s on 4 vCPUs (Intel Xeon).", "Together these used 5.3 vCPU-minutes."]}}